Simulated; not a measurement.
{"formula": "Cd3(BO3)2", "space_group": "Pnnm", "property": "effective masses", "method": {"name": "r²SCAN without spin–orbit coupling or phonons, as the bare bands' conductivity masses, averaged over each edge's carriers at 300 K", "program": "The DFT code and BoltzTraP2 26.3.1", "known_error": "In our tests against HSE06 with spin–orbit coupling, r²SCAN's mean masses were 8% off for the electrons of 12 semiconductors and 13% off for the holes of nine, which were mostly too light."}, "notes": ["A carrier's mass is the harmonic mean over directions.", "The distance to the next band is the least at one k-point, among the states within 0.1 eV of the edge.", "The remaining notes are on the crystal's structure and ground state.", "The gap of an oxide of Zn, Cd, In or tetravalent Sn in r²SCAN is often half the real one."], "values": {"electron_mass_mₑ": 0.38, "electron_masses_by_direction_mₑ": {"along b": 0.37, "along a": 0.38, "along c": 0.4}, "electron_density_of_states_mass_mₑ": 0.38, "effective_density_of_conduction_states_at_300_K_per_cm3": 5.8e+18, "conduction_bottom_at": "Γ", "distance_to_the_next_conduction_band_eV": 1.85, "hole_mass_mₑ": 1.5, "hole_masses_by_direction_mₑ": {"along c": 0.81, "along b": 2.2, "along a": 3.6}, "hole_density_of_states_mass_mₑ": 1.8, "effective_density_of_valence_states_at_300_K_per_cm3": 5.9e+19, "valence_top_at": "Γ", "distance_to_the_next_valence_band_eV": 0.52}, "structure": {"cell": {"a": 4.789, "b": 5.994, "c": 9.033}, "sites": [["Cd", "2a", 0, 0, 0], ["Cd", "4f", 0, 0.5, 0.1886], ["B", "4g", 0.4655, 0.2594, 0], ["O", "4g", 0.2576, 0.6803, 0], ["O", "8h", 0.1793, 0.7179, 0.3692]], "relaxed_in": "r²SCAN", "starting_structure": "a measured one from the Crystallography Open Database"}, "ground_state": {"method": "r²SCAN", "program": "dft", "energy_above_hull_meV_per_atom": 0, "magnetic_order": "none"}, "run_times": {"this_property": ["r²SCAN single point with band energies, 6 runs (22 atoms, 36 k-points): from 7 s (bands at 41 k-points) to 20 s (bands at 320 k-points) on 16 vCPUs (AMD EPYC), summing to 87 s.", "BoltzTraP2, band interpolation and Boltzmann transport (22 atoms, 5 bands, 561 irreducible k-points): 20 s on 4 vCPUs (AMD EPYC).", "Together these used 25 vCPU-minutes."]}}